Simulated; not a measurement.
{"formula": "KMg4Mn6O15", "space_group": "Im-3m", "property": "Bader charges", "method": {"name": "r²SCAN+U (U = 1.7 eV on Mn), with Bader's analysis of the density", "program": "our DFT code", "known_error": "In our tests on over 100 crystals, our DFT code's and VASP's mean charges of an element differed by 0.01 e in the median, and by about 0.3 e at most, in perchlorates, where our DFT code's match a calculation with all the electrons."}, "notes": ["Sites are numbered by element in the order of the structure's list, and are given only where an element's atoms differ by 0.05 e or more.", "A Bader charge is not an oxidation state: in a salt it's usually smaller, and in an alloy it also counts how the atoms share the space.", "Our own script averages the atoms' charges, and gives any maximum of the density on a bond between two like atoms of a non-metal or metalloid to those atoms.", "Electrons between the atoms, as in an electride, count as an atom's unless the density has a maximum there.", "The remaining notes are on the crystal's structure and ground state.", "r²SCAN+U can choose the wrong magnetic order, or give one to a crystal that really has none."], "caution": "The crystal's structure or ground state is in some doubt; see the notes after the results.", "structure": {"cell": {"a": 8.274}, "sites": [["K", "2a", 0, 0, 0], ["Mg", "8c", 0.25, 0.25, 0.25], ["Mn", "12d", 0.25, 0, 0.5], ["O", "6b", 0, 0.5, 0.5], ["O", "24h", 0, 0.2691, 0.2691]], "relaxed_in": "r²SCAN+U (U = 1.7 eV on Mn)", "starting_structure": "a calculated one from the Materials Cloud three-dimensional crystals database, as copied in the data set Massive Atomic Diversity"}, "values": {"mean_charges_e": {"K": 0.9, "Mg": 1.76, "Mn": 1.88, "O": -1.28}, "charges_of_unlike_sites_e": {"O1": -1.17, "O2": -1.31}, "mean_basin_volumes_Å3": {"K": 20.8, "Mg": 4.6, "Mn": 7.1, "O": 13.4}}, "ground_state": {"method": "r²SCAN+U", "program": "our DFT code", "energy_above_hull_meV_per_atom": 0, "magnetic_order": "ferromagnetic"}, "notes_on_the_results": {"notes": ["The remaining notes are on the crystal's structure and ground state.", "The crystal comes out as a metal with its U, which suits insulators: a U favours moments, and an order of charges or orbitals that would open a gap can be missed."]}, "run_times": {"this_property": ["Our DFT code, r²SCAN+U single point with Bader charges (26 atoms, 6×6×6 k-mesh, spin-polarised): 23 s on 16 vCPUs (AMD EPYC)."]}}